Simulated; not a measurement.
{"formula": "La2Mg16Ru", "space_group": "R3m", "property": "electric field gradients and quadrupole couplings", "method": {"name": "r²SCAN", "program": "dft", "known_error": "In our tests on 74 crystals, 83 quadrupole couplings of various elements lay typically 10% from the measured ones, and within 25% four times in five, though small ones can be far off."}, "notes": ["The gradients are for atoms at rest. Vzz is the tensor's principal value of largest size. A coupling is the size of eQVzz/h, for the isotope's tabulated quadrupole moment Q (Stone, IAEA, INDC(NDS)-0833, 2021). A site's number counts its element's sites in the structure's order."], "caution": "Some of these results are doubtful; see the notes after them.", "structure": {"cell": {"a": 10.351, "c": 14.789}, "sites": [["La", "3a", 0, 0, 0], ["La", "3a", 0, 0, 0.3686], ["Mg", "3a", 0, 0, 0.6359], ["Mg", "9b", 0.1636, 0.8364, 0.1873], ["Mg", "9b", 0.1644, 0.8356, 0.8801], ["Mg", "9b", 0.1698, 0.8302, 0.5343], ["Mg", "18c", 0.0389, 0.3715, 0.3699], ["Ru", "3a", 0, 0, 0.8318]], "relaxed_in": "r²SCAN", "starting_structure": "a calculated one from the Alexandria database"}, "values": {"sites": {"La1": {"Vzz_1e21_V_per_m2": 15.7, "asymmetry": 0.0, "Vzz_axis": "along c (towards a neighbouring Ru)", "isotope": "139La", "quadrupole_coupling_size_MHz": 78.4, "highest_NQR_line_MHz": 16.8}, "La2": {"Vzz_1e21_V_per_m2": 2.91, "asymmetry": 0.0, "Vzz_axis": "along c (towards a neighbouring Mg)", "isotope": "139La", "quadrupole_coupling_size_MHz": 14.5, "highest_NQR_line_MHz": 3.1}, "Mg1": {"Vzz_1e21_V_per_m2": -0.15, "asymmetry": 0.0, "isotope": "25Mg", "quadrupole_coupling_size_MHz": 0.733, "highest_NQR_line_MHz": 0.22}, "Mg2": {"Vzz_1e21_V_per_m2": 1.09, "asymmetry": 0.61, "isotope": "25Mg", "quadrupole_coupling_size_MHz": 5.27, "highest_NQR_line_MHz": 1.48}, "Mg3": {"Vzz_1e21_V_per_m2": 0.78, "asymmetry": 0.54, "isotope": "25Mg", "quadrupole_coupling_size_MHz": 3.74, "highest_NQR_line_MHz": 1.07}, "Mg4": {"Vzz_1e21_V_per_m2": 0.47, "asymmetry": 0.5, "isotope": "25Mg", "quadrupole_coupling_size_MHz": 2.28, "highest_NQR_line_MHz": 0.654}, "Mg5": {"Vzz_1e21_V_per_m2": -0.62, "asymmetry": 0.86, "isotope": "25Mg", "quadrupole_coupling_size_MHz": 2.97, "highest_NQR_line_MHz": 0.803}, "Ru": {"Vzz_1e21_V_per_m2": 16.4, "asymmetry": 0.0, "isotope": "101Ru", "quadrupole_coupling_size_MHz": 182, "highest_NQR_line_MHz": 54.7}}}, "ground_state": {"method": "r²SCAN", "program": "dft", "energy_above_hull_meV_per_atom": 64, "magnetic_order": "none"}, "notes_on_the_results": {"notes": ["At Mg1, Mg2, Mg3, Mg4, Mg5 and Ru, a coarser mesh of k-points may change the gradient by up to a quarter, or by 0.04 × 10²¹ V/m² where it is small.", "Where the asymmetry is near 1, Vzz's sign and axis say little."]}, "run_times": {"this_property": ["r²SCAN single point with electric field gradients, 2 runs (19 atoms): 19 s (200 k-points) and 26 s (500 k-points) on 16 vCPUs (Intel Xeon)."]}}